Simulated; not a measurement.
{"title": "The binding of Si–S pairs in Cu", "host": {"structure": "face-centred cubic", "space_group": "Fm-3m (225)", "sites_in_the_supercell": 108, "its_shortest_side_Å": 10.7}, "method": "Plane-wave PAW DFT in VASP 6.6.1, at 0 K and with no zero-point energy, in one periodic supercell of the ideal crystal. The learned potential PET-MAD proposed starts, and r²SCAN relaxed them. PBEsol and RPBE are single points on those structures, scaled to each one's own volume, and might themselves prefer others. All three share r²SCAN's corrections for a denser k-mesh and for elastic images. Relaxations were at a fixed lattice, at 420 eV on a 2×2×2 shifted mesh. The pairs' began shaken, and any symmetry that they nearly ended with was then made exact. The guests' values are from final single points at 500 eV, on a 4×4×4 shifted mesh, with Gaussian smearing of 0.2 eV extrapolated to none. The denser mesh is 6×6×6 shifted, with r²SCAN's density held, so VASP warns of its stress and forces, which aren't used. The potential relaxed 16 placings of the pair, and r²SCAN 4 of those: the nearest few, and the potential's lowest. So a lower form, or a bound one further apart, can have been missed. Sites are compared without the correction for images, with a replaced atom going to the bulk. No run with a guest had spin.", "definitions": "A binding energy is the total energy of the two lone guests' cells, less that of the pair's cell and the perfect one, so it's positive where they attract. It's corrected for each cell's elastic energy with its periodic images, by point dipoles in an anisotropic continuum, from r²SCAN's stresses and stiffness in all three methods. Each guest is on the site that r²SCAN found lowest for it alone, of those listed as tried, and may shift in a pair. Only the lowest place of each sort is given, and another, such as a second kind of void, can lie within 0.03 eV. The host lacks only the atoms that the guests replace. No further vacancy, antisite or third guest takes part, and nothing precipitates, though any of those may lie far lower. Spins are collinear, with no spin–orbit coupling. A relaxation volume is that by which the free crystal would swell, and a moment is that in the atom's own sphere. A guest's neighbours are the host's atoms up to 0.35 Å beyond its nearest. A lone guest's offset of under 0.1 Å from its site may only be left from a shaken start.", "lab_check": "Pairs of two substitutional guests narrowly missed one of our marks against measurements. For five first-neighbour pairs of In in Cu and Ag, measured by perturbed angular correlation (tabulated by Baumvol et al., Phys. Rev. B 22, 5115), r²SCAN's mean error is 0.032 eV, or 29% of their mean binding, where the mark was 30%. But its mean error in their differences is 78% of the mean difference, where the mark was 70%. The sign is right in those five, and in five of six others of In in Ag (measured by Sternik and Królas). The sixth, In–Mn, attracts in the lab, while r²SCAN finds next to no binding. No other host, and no non-metal guest, was checked.", "known_errors": "The cell's size is probably the largest error. Going from 108 to 256 atoms moved r²SCAN's binding energy of the closest pair by 0.004 eV (2%) for Al–Al in Cu and 0.005 (10%) for Cu–Cu in Al, but by 0.08 (48%) for Ti–O in Al, whose greatest fell by 0.06 (60%). So one of under about 0.1 eV may be the cell's, even where the methods agree. Relaxing at the coarser settings can leave 0.02 eV, which is 20% of a weak binding of 0.1 eV. In five cases, denser meshes moved r²SCAN's by up to 0.024 eV (at most 14% of a case's largest), and the other two methods', with the shared correction, by up to 0.04 (at most 42%). In two, a higher cutoff with harder datasets moved them by up to 0.008 eV (5%). Those tests moved a lone guest's relaxation volume by up to 1.3 Å³ (20%). A harder search with the same potential, from another seed, found no lower pair in 6 of 6 cases. All these tests were in Al or Cu, but for one of the self-consistent mesh in Mo. Halving the smearing moves a binding energy by 0.005 eV on average (5% of a weak one), and by up to 0.025. No second code has repeated these values.", "host's_volume_per_atom_Å³": {"r²SCAN": 11.39, "PBEsol": 11.31, "RPBE": 12.41}, "lone_guests_in_r²SCAN": {"Si": {"site": "in place of Cu", "neighbours_Å": "12 Cu at 2.52", "off_its_site_Å": 0.0, "Bader_charge": 0.11, "principal_elastic_dipoles_eV": [0.8, 0.8, 0.8]}, "S": {"site": "in place of Cu", "other_sites_tried_eV_above_it": {"between the sites": 2.01}, "neighbours_Å": "2 Cu at 2.53, 1 Cu at 2.54, 2 Cu at 2.55, 2 Cu at 2.56, 2 Cu at 2.58, 1 Cu at 2.59, 2 Cu at 2.60", "off_its_site_Å": 0.05, "Bader_charge": -0.75, "relaxation_volume_Å³": 4.1, "principal_elastic_dipoles_eV": [4.2, 4.2, 4.2]}}, "pairs": [{"distance_Å": 3.09, "binding_energy_eV": {"r²SCAN": -0.111, "PBEsol": -0.106, "RPBE": -0.024}, "of_which_the_corrections_eV": {"for_images": 0.008, "to_the_densest_mesh": 0.007}, "r²SCAN": {"their_sites'_distance_Å": 2.53, "shared_neighbours": 0, "host's_largest_move_Å": 0.13, "Si": {"neighbours_Å": "1 Cu at 2.40, 4 Cu at 2.46, 2 Cu at 2.52, 4 Cu at 2.59", "off_its_site_Å": 0.17, "Bader_charge": 0.11}, "S": {"neighbours_Å": "1 Cu at 2.27, 4 Cu at 2.40, 2 Cu at 2.60", "off_its_site_Å": 0.39, "Bader_charge": -0.74}}}, {"distance_Å": 3.79, "binding_energy_eV": {"r²SCAN": 0.032, "PBEsol": 0.014, "RPBE": 0.055}, "of_which_the_corrections_eV": {"for_images": 0.001, "to_the_densest_mesh": 0.0}, "r²SCAN": {"their_sites'_distance_Å": 3.57, "shared_neighbours": 4, "host's_largest_move_Å": 0.06, "Si": {"neighbours_Å": "4 Cu at 2.51, 4 Cu at 2.52, 4 Cu at 2.53", "off_its_site_Å": 0.01, "Bader_charge": 0.08}, "S": {"neighbours_Å": "4 Cu at 2.45, 4 Cu at 2.57, 4 Cu at 2.72", "off_its_site_Å": 0.2, "Bader_charge": -0.75}}}, {"distance_Å": 4.46, "binding_energy_eV": {"r²SCAN": -0.04, "PBEsol": -0.033, "RPBE": -0.009}, "of_which_the_corrections_eV": {"for_images": 0.001, "to_the_densest_mesh": -0.005}, "r²SCAN": {"their_sites'_distance_Å": 4.37, "shared_neighbours": 2, "host's_largest_move_Å": 0.05, "Si": {"neighbours_Å": "1 Cu at 2.50, 4 Cu at 2.51, 4 Cu at 2.52, 3 Cu at 2.53", "off_its_site_Å": 0.02, "Bader_charge": 0.12}, "S": {"neighbours_Å": "1 Cu at 2.48, 2 Cu at 2.51, 2 Cu at 2.54, 2 Cu at 2.56, 2 Cu at 2.60, 2 Cu at 2.63, 1 Cu at 2.65", "off_its_site_Å": 0.09, "Bader_charge": -0.75}}}, {"distance_Å": 5.24, "binding_energy_eV": {"r²SCAN": -0.021, "PBEsol": -0.017, "RPBE": 0.001}, "of_which_the_corrections_eV": {"for_images": 0.001, "to_the_densest_mesh": -0.005}, "r²SCAN": {"their_sites'_distance_Å": 5.05, "shared_neighbours": 1, "host's_largest_move_Å": 0.07, "Si": {"neighbours_Å": "1 Cu at 2.48, 5 Cu at 2.50, 2 Cu at 2.51, 4 Cu at 2.54", "off_its_site_Å": 0.04, "Bader_charge": 0.13}, "S": {"neighbours_Å": "1 Cu at 2.44, 4 Cu at 2.50, 2 Cu at 2.56, 4 Cu at 2.64, 1 Cu at 2.74", "off_its_site_Å": 0.15, "Bader_charge": -0.75}}}], "greatest_binding_energy_of_these_eV": {"r²SCAN": 0.032, "PBEsol": 0.014, "RPBE": 0.055}, "the_methods'_agreement": {"the_closest_form": "repels in r²SCAN, PBEsol and RPBE", "each_method's_lowest_form": "attracts in r²SCAN and RPBE; is within 0.02 eV of no binding in PBEsol", "methods_that_prefer_another_form_than_r²SCAN's_by_over_0.02_eV": "none"}, "pairing_constant": {"about": "The number of pairs over the product of the lone guests' numbers, all three counted per host atom, in a dilute solution at equilibrium. It's summed over the listed forms that bind, each by its number of orientations, and has no vibrational or magnetic entropy, so it's good only to an order of magnitude at best. It's less sure where a lone guest rattles on its site, as F does in Cu, whose 24 orientations could as well count as one. The guests may not move fast enough to reach it.", "log10_at_100_°C": {"r²SCAN": 1.2, "PBEsol": 1.0, "RPBE": 1.7}, "log10_at_400_°C": {"r²SCAN": 1.0, "PBEsol": 0.9, "RPBE": 1.4}}, "atoms_near_r²SCAN's_lowest_pair_Å": "Si 0.00 0.00 0.00; S -3.79 0.00 0.00; Cu -5.41 1.83 0.00; Cu -5.41 0.00 1.83; Cu -5.41 -1.83 0.00; Cu -5.41 0.00 -1.83; Cu 1.77 1.79 0.00; Cu 1.77 0.00 1.79; Cu 1.77 -1.79 0.00; Cu 1.77 0.00 -1.79; Cu -1.76 1.81 0.00; Cu -1.76 0.00 1.81; Cu -1.76 -1.81 0.00; Cu -1.76 0.00 -1.81; Cu -0.01 1.79 1.79; Cu -0.01 -1.79 1.79; Cu -0.01 1.79 -1.79; Cu -0.01 -1.79 -1.79; Cu -3.58 1.81 1.81; Cu -3.58 -1.81 1.81; Cu -3.58 1.81 -1.81; Cu -3.58 -1.81 -1.81; Cu -7.18 0.00 0.00", "run_times": ["a reference's energy against its size, by r²SCAN in VASP (1 atoms): 138 s on 32 vCPUs (AMD EPYC).", "a reference's energy against its size, by PBEsol in VASP (1 atoms): 50 s on 32 vCPUs (AMD EPYC).", "a reference's energy against its size, by RPBE in VASP (1 atoms): 55 s on 32 vCPUs (AMD EPYC).", "a relaxation by r²SCAN at the quick settings, in VASP, 11 runs (108 to 109 atoms): 539 to 5,120 s each on 32 vCPUs (AMD EPYC, Intel Xeon).", "the strained host, for its stiffness, by r²SCAN in VASP, 6 runs (1 atoms): 391 to 592 s each on 32 vCPUs (AMD EPYC).", "tests of the perfect cell for a distortion and a moment, by r²SCAN in VASP (108 atoms): 4,659 s on 32 vCPUs (AMD EPYC).", "a single point by r²SCAN at the final settings, and on a denser mesh with its density held, in VASP, 10 runs (108 to 109 atoms): 1,331 to 9,209 s each on 32 vCPUs (AMD EPYC, Intel Xeon).", "a search with the learned potential PET-MAD, 5 runs: 33 to 152 s each on 8 vCPUs (AMD EPYC, Intel Xeon).", "a single point by PBEsol at the final settings, in VASP, 7 runs (108 atoms): 366 to 2,646 s each on 32 vCPUs (AMD EPYC, Intel Xeon).", "a single point by RPBE at the final settings, in VASP, 7 runs (108 atoms): 449 to 3,473 s each on 32 vCPUs (AMD EPYC, Intel Xeon)."]}